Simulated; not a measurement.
{"formula": "La2N2S", "space_group": "C2/c", "property": "lattice thermal conductivity", "of": {"temperature_K": 600}, "method": {"name": "the phonons' Boltzmann equation with three-phonon, four-phonon and isotope scattering, and wave-like tunnelling between branches, on forces from r²SCAN", "program": "The DFT code, phono3py 4.13 and FourPhonon 1.3, with our own scripts for the force constants", "known_error": "In our test of r²SCAN near 300 K on 7 crystals with such strongly damped phonons, it was typically a factor of 1.4 from the measured value, and mostly too low."}, "notes": ["The crystal is taken as perfectly ordered, and any mixing of its elements on one kind of site, as in a solid solution, would usually lower the conductivity, and greatly if their masses differ widely.", "The conductivity is a mean over directions, for the perfect lattice as it is at 0 K, whether or not that survives to this temperature.", "The force constants were fitted to the forces in 142 randomly displaced supercells, with Born charges found by perturbation theory with r²SCAN.", "The strongest bonds set the cubic forces' share, which says little of a loosely held atom.", "The carriers' medians are weighted by the heat that each mode carries, and that of the free path needn't be the product of the other two. These medians follow whichever modes still carry the heat, so more scattering can raise them.", "Branches are counted from the lowest at each wavevector.", "The phonons' mesh has 1,170 wavevectors, and a listed mode's share of the heat is that of all its equivalent wavevectors together. The modes nearest Γ also stand for the longer waves that the mesh misses, so their shares, and those of the lowest frequencies, depend on the mesh.", "Tunnelling between branches is in the conductivity, and is left out of the shares of the heat and of the medians.", "Wavevectors q are in the reciprocal axes of the conventional cell."], "caution": "Some of these results are doubtful; see the notes after them.", "values": {"conductivity_W_per_m_K": 1.7, "conductivity_by_axis_W_per_m_K": {"a": 1.6, "b": 1.8, "c": 1.8}, "principal_conductivities_W_per_m_K": [1.5, 1.8, 1.9], "isotopically_pure_conductivity_W_per_m_K": 1.7, "conductivity_in_100_nm_grains_W_per_m_K": 1.4, "conductivity_by_axis_within_one_100_nm_grain_W_per_m_K": {"a": 1.2, "b": 1.5, "c": 1.5}, "frequency_below_which_heat_is_carried_in_100_nm_grains_cm-1": {"50%": 63, "90%": 303}, "percent_of_heat_by_the_lowest_three_branches_in_100_nm_grains": 60, "lattice_thermal_diffusivity_mm2_per_s": 0.85, "isochoric_heat_capacity_MJ_per_m3_K": 2.05, "heat_carriers": {"median_free_path_nm": 13, "median_speed_km_per_s": 2.6, "median_lifetime_ps": 4.4, "percent_of_heat_capacity_that_carries_half_the_heat": 0.8}, "frequency_below_which_heat_is_carried_cm-1": {"50%": 52, "90%": 236}, "percent_of_heat_by_frequency_cm-1": {"0 to 50": 48, "50 to 100": 24, "100 to 150": 13, "150 to 200": 3, "200 to 250": 3, "250 to 300": 1, "300 to 350": 2, "350 to 400": 3, "over 400": 3}, "percent_of_heat_by_branch": {"1": 26, "2": 20, "3": 22, "4": 1, "5": 4, "6": 2, "7 to 30": 24}, "modes_that_carry_the_most_heat": [{"branch": 3, "at": "q = (1/5, 0, 0)", "equivalent_wavevectors": 2, "frequency_cm-1": 25, "speed_km_per_s": 5.2, "lifetime_ps": 50, "percent_of_heat": 5.1}, {"branch": 3, "at": "q = (0, 0, 1/9)", "equivalent_wavevectors": 2, "frequency_cm-1": 32, "speed_km_per_s": 5.6, "lifetime_ps": 16, "percent_of_heat": 2.3}, {"branch": 1, "at": "q = (0, 1/13, 0)", "equivalent_wavevectors": 2, "frequency_cm-1": 17, "speed_km_per_s": 2.8, "lifetime_ps": 51, "percent_of_heat": 2.1}, {"branch": 3, "at": "q = (0, 1/13, 1/9)", "equivalent_wavevectors": 4, "frequency_cm-1": 42, "speed_km_per_s": 4.9, "lifetime_ps": 8.6, "percent_of_heat": 1.7}, {"branch": 1, "at": "q = (1/5, 1/13, 0)", "equivalent_wavevectors": 4, "frequency_cm-1": 22, "speed_km_per_s": 2.9, "lifetime_ps": 25, "percent_of_heat": 1.6}, {"branch": 2, "at": "q = (1/5, 1/13, −1/9)", "equivalent_wavevectors": 4, "frequency_cm-1": 27, "speed_km_per_s": 3.1, "lifetime_ps": 19, "percent_of_heat": 1.4}, {"branch": 3, "at": "q = (0, 1/13, 0)", "equivalent_wavevectors": 2, "frequency_cm-1": 30, "speed_km_per_s": 4.9, "lifetime_ps": 11, "percent_of_heat": 1.4}, {"branch": 3, "at": "q = (1/5, 0, −1/9)", "equivalent_wavevectors": 2, "frequency_cm-1": 33, "speed_km_per_s": 4.8, "lifetime_ps": 14, "percent_of_heat": 1.4}], "heat_capacity_weighted_anharmonic_linewidth_percent_of_frequency": 5.5, "cubic_forces_at_classical_thermal_displacements_percent_of_harmonic": 22, "four_phonon_percent_of_heat_carrying_phonons_scattering": 12, "tunnelling_percent_of_conductivity": 14}, "structure": {"cell": {"a": 13.891, "b": 4.204, "c": 6.689, "beta": 101.44}, "sites": [["La", "8f", 0.1432, 0.2147, 0.146], ["N", "8f", 0.221, 0.366, 0.5303], ["S", "4e", 0, 0.7248, 0.25]], "relaxed_in": "r²SCAN", "starting_structure": "a calculated one from the Alexandria database"}, "ground_state": {"method": "r²SCAN", "program": "dft", "energy_above_hull_meV_per_atom": 0, "magnetic_order": "none"}, "notes_on_the_results": {"notes": ["The direction of the lowest principal value lies 20° from a.", "The conductivity would be 13% higher without four-phonon scattering, and 1% lower in the relaxation-time approximation.", "Our own correction for the longest sound waves, which phono3py's mesh samples poorly, gives 10% of the conductivity.", "The grains' walls are taken to scatter every phonon. The conductivity in grains includes 0.24 W/(m K) of tunnelling, which was calculated again with the walls' scattering added to the modes' widths. The values by axis within one grain include tunnelling.", "Tunnelling isn't calculated again for the mean values without four-phonon scattering and with one isotope of each element, but is held at 0.24 W/(m K).", "By the fitted force constants, the lowest optical mode at Γ is 80 cm⁻¹, with 98% of its kinetic energy on La; and the lowest mode of the waves that double the cell, at the zone-boundary point q = (1, 0, 0), is 55 cm⁻¹, moving the atoms mostly along b, with 93% of its kinetic energy on La. A mode can be low because its atoms are heavy, so these shares needn't show which atom is held most loosely.", "At 600 K its phonons are strongly damped. Heat then also shifts their frequencies, which is left out, and can change the value by a third or more.", "A separate calculation of its harmonic spectrum, by frozen waves, found no imaginary mode at its own wavevectors.", "The remaining notes are on the crystal's structure and ground state.", "At its size, the gap in r²SCAN is typically 20 to 40% too narrow, by our tests, and can be under half the real one."]}, "run_times": {"this_property": ["Drawing of randomly displaced supercells: 2 s on 4 vCPUs (AMD EPYC).", "r²SCAN single point, 92 runs: from 10 s (50 atoms, 6 k-points) to 44 s (50 atoms, 3×3×3 k-mesh) on 16 vCPUs (AMD EPYC), summing to 25 min.", "r²SCAN single point, 54 runs: from 19 s (30 atoms, 2×2×2 k-mesh) to 38 s (40 atoms, 2×2×2 k-mesh) on 4 vCPUs (AMD EPYC), summing to 26 min.", "r²SCAN DFPT permittivity and Born charges with their ground state (10 atoms, 128 k-points, further k-points of its own for the field's response): 42 s on 16 vCPUs (AMD EPYC).", "phono3py and FourPhonon, phonon Boltzmann transport with three-phonon scattering and randomly sampled four-phonon processes, after a fit of force constants to given forces (10 atoms, 1,170 three-phonon q-points): 6.1 min on 16 vCPUs (AMD EPYC).", "Together these used 10 vCPU-hours."]}}